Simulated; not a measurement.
{"formula": "Sr2Rh3Si", "space_group": "R-3m", "property": "optical response and colour of a metal", "method": {"name": "r²SCAN", "program": "dft", "known_error": "In our tests on 21 metals, its reflectance near 633 nm missed the measured one by 4 percentage points in the median, but by 19 to 28 in copper, TiN and AuAl₂, and in an earlier test by 38 in VN."}, "notes": ["The spectrum is that of independent particles, without local fields or spin–orbit coupling. The free electrons' damping isn't calculated, but taken as 0.1 eV. The transitions between bands are smeared by 0.1 eV, and their lifetimes, which would smooth peaks and dips, are left out.", "A reflectance is a flat surface's at normal incidence, and the colour is that of its mirror reflection in daylight. They and ε are means over polarisations. The film is free-standing and has that mean ε, and the sunlight is AM1.5G. The sphere is far smaller than the wavelength, and a value for a range is a mean over photon energy.", "The lowest plasmon is taken as the first energy at which ε₁ rises through zero with an ε₂ under 2, or under 5 if that zero is sharp. The strongest peak of energy loss can lie far higher. Over 8 eV ε₁ often grazes zero, so the plasmon can be many eV wide, and another zero could have counted. Its energy hasn't been tested against measurement."], "values": {"unscreened_plasma_energy_of_free_electrons_eV": 4.12, "least_unscreened_plasma_energy_over_polarisations_eV": 3.81, "polarisation_of_plasmon_and_onset": "along c", "lowest_plasmon_eV": 9.18, "interband_onset_eV": null, "reflectance_percent": {"450 nm": 52, "550 nm": 59, "633 nm": 58, "650 nm": 58}, "permittivity_at_633_nm": {"ε1": -3.8, "ε2": 21}, "interband_ε2": {"0.5 eV": 26, "0.75 eV": 35, "1 eV": 30, "1.25 eV": 27, "1.5 eV": 26, "2 eV": 21, "3 eV": 8.8, "5 eV": 6.4}, "plasmonic_quality_−ε1/ε2_at_633_nm": 0.18, "colour_CIELAB": {"L*": 81, "a*": -3, "b*": 5, "C*": 6}, "sunlight_absorbed_by_an_opaque_piece_percent": 42, "daylight_through_a_10_nm_film_percent": 24, "width_of_hyperbolic_range_eV": 0.0, "absorption_of_a_small_sphere_in_water_um2_per_um3": {"400 to 700 nm": 20, "700 to 1350 nm": 5.2}, "mean_interband_ε2_from_800_to_2500_nm": 29}, "structure": {"cell": {"a": 5.676, "c": 11.938}, "sites": [["Sr", "6c", 0, 0, 0.3721], ["Rh", "9d", 0.5, 0, 0.5], ["Si", "3a", 0, 0, 0]], "relaxed_in": "r²SCAN", "starting_structure": "a calculated one from the Alexandria database"}, "ground_state": {"method": "r²SCAN", "program": "dft", "energy_above_hull_meV_per_atom": 50, "magnetic_order": "none"}, "notes_on_the_results": {"notes": ["The free electrons' plasma energy is 4.12 eV (3.8 across c and 4.7 along c). The plasmon is given for light polarised along c, where the crystal conducts best. That polarisation's ε₁ first rises through zero at 1.12 eV, but with an ε₂ of 20 that is too damped to count as a plasmon. The lowest zero that is sharp, or has little loss, is the plasmon at 9.18 eV.", "Up to 8 eV, the mean ε₂ of the transitions between bands has a local peak of 34 at 0.8 eV. For light polarised along c, the ε₂ of the transitions between bands is already over 1 at 0.3 eV, the lowest energy that is looked at, so no onset is given. A clear window, in which it stays under 1 just above the plasmon, is looked for only where the plasmon lies under 5 eV.", "At 633 nm, depending on the polarisation, it reflects 55% across c and 64% along c, a contrast of 9 points.", "The absorption of a small sphere of it in water has no strong, clear peak between 0.5 and 5 eV, but rises to 71 μm² per μm³ by 5 eV. The sphere's plasmon needs ε₁ near −3.5 and a small ε₂.", "From 6.83 eV to 8 eV, the highest that is looked at, ε₁ is negative for one polarisation and positive for another, and that is the widest of several such stretches. But to count as hyperbolic it has to be larger in size than ε₂ in both, and no such range is 0.05 eV wide. Within that stretch it comes nearest at 7.24 eV, where ε is 1.1 + 3.7i across c and −2.5 + 3.4i along c."]}, "run_times": {"this_property": ["r²SCAN single point with independent-particle optics (6 atoms, 676 k-points, 338-point k-mesh for the optics, 96 bands, k·p interpolation between the k-points): 26 s on 4 vCPUs (AMD EPYC)."]}}